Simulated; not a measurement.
{"formula": "K3CePu3Se8", "space_group": "R-3m", "property": "electric field gradients and quadrupole couplings", "method": {"name": "r²SCAN+rVV10", "program": "dft", "known_error": "In our tests on 74 crystals, none a known magnet or with a U, 83 quadrupole couplings lay typically 10% from the measured ones, but small ones can be far off, and in four salts with nearly degenerate d orbitals Fe's Mössbauer splittings were mostly 1.6 to 3 times too large."}, "notes": ["The gradients are for atoms at rest. Vzz is the tensor's principal value of largest size. A coupling is the size of eQVzz/h, for the isotope's tabulated quadrupole moment Q (Stone, IAEA, INDC(NDS)-0833, 2021). A site's number counts its element's sites in the structure's order.", "Spin–orbit coupling is left out, which can move the gradients at and beside Ce and Pu. In our tests it moved some heavy elements' by next to nothing, and Bi's in Bi₂Se₃ by over half.", "The gradients are those of the magnetic state, whose order, uneven filling of the orbitals or slight distortion can give a site a gradient or an asymmetry that the structure's symmetry forbids. Where it makes a site's atoms differ, the largest is given. An NQR line leaves out the hyperfine field of that order, which would split it.", "The remaining notes are on the crystal's structure and ground state.", "r²SCAN leaves the 4f electron of trivalent Ce at the Fermi level, which can make an insulator a metal. A partly filled 4f shell has several states in r²SCAN, and a calculation can end in one that is up to 0.1 eV per atom above the lowest.", "A partly filled 5f shell has several states in r²SCAN, and a calculation can end in one that is up to 0.1 eV per atom above the lowest, with another gap and another ranking of the magnetic orders.", "r²SCAN+rVV10 can give a metal moments that are too large, or that the real one lacks, and can choose the wrong order."], "caution": "The crystal's structure or ground state is in some doubt; see the notes after the results.", "structure": {"cell": {"a": 8.509, "c": 22.708}, "sites": [["K", "9d", 0.5, 0, 0.5], ["Ce", "3a", 0, 0, 0], ["Pu", "9e", 0.5, 0, 0], ["Se", "6c", 0, 0, 0.2634], ["Se", "18h", 0.1659, 0.8341, 0.5982]], "relaxed_in": "r²SCAN+rVV10", "starting_structure": "a calculated one from the Alexandria database"}, "values": {"sites": {"K": {"Vzz_1e21_V_per_m2": -1.14, "asymmetry": 0.32, "Vzz_axis": "along c", "isotope": "39K", "quadrupole_coupling_size_MHz": 1.66, "highest_NQR_line_MHz": 0.845}, "Ce": {"Vzz_1e21_V_per_m2": null}, "Pu": {"Vzz_1e21_V_per_m2": null}, "Se1": {"Vzz_1e21_V_per_m2": null}, "Se2": {"Vzz_1e21_V_per_m2": null}}}, "ground_state": {"method": "r²SCAN+rVV10", "program": "dft", "energy_above_hull_meV_per_atom": 25, "magnetic_order": "ferromagnetic", "kind_of_order_is_decided_in_this_method": false}, "notes_on_the_results": {"notes": ["In 10²¹ V/m², Vzz comes out as +4.37 (asymmetry 0.00) at Ce and −15.3 (asymmetry 0.33) at Pu. That isn't given as a value, since the f shell may be partly filled, and this calculation can't be relied on for which of its orbitals are filled.", "In 10²¹ V/m², Vzz comes out as −0.4 (asymmetry 0.00) at Se1 and −2.69 (asymmetry 0.22) at Se2. That isn't given as a value, since it changes much with the k-points.", "The remaining notes are on the crystal's structure and ground state.", "The ground state's moments on plutonium are the spins alone, without the orbital moments that spin–orbit coupling brings. The real moments on plutonium, and their order, may be quite different, or they may vanish.", "The magnetic order is undecided, since the lowest states are too close to rank with confidence.", "The ground state's Fermi level lies less than 0.1 eV below a gap of about 0.5 eV, with 1 hole between them for every 15 atoms. r²SCAN puts the filled 5f levels of plutonium too high and the empty ones too low, which can close a gap, and then makes its magnetic order unreliable.", "Spin–orbit coupling takes the ground state's density of states at the Fermi level from 0.90 to 1.73 per eV per atom. So large a change may come from a sharp peak, and is then unreliable."]}, "run_times": {"this_property": ["r²SCAN+rVV10 single point with electric field gradients, 2 runs (15 atoms, spin-polarised): 3.5 min (6×6×6 k-mesh) and 6.8 min (432 k-points) on 16 vCPUs (Intel Xeon)."]}}